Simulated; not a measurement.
{"formula": "Ca2Mg3Ni2", "space_group": "C2/m", "property": "orbital make-up of the electronic states", "method": {"name": "r²SCAN, with Löwdin's projections of the states", "program": "our DFT code", "known_error": "In our tests on 61 crystals, our DFT code and VASP agreed within 0.05 eV on a centre and 1 point on a share nine times in ten, but another choice of orbitals often changes a share by 10 to 60% of itself, and typically moves a centre by 0.1 eV, or by 0.3 for an early metal's d and 0.7 for a metal's p."}, "notes": ["Our DFT code projects the states on free atoms' orbitals, made orthogonal by Löwdin's method, and our own script averages over energy, so counts and shares are approximate.", "A shell's centre is the mean energy of the middle 80% of its filled states, over all its element's atoms, and its marks are the means around their 10% and 90% points. Its count includes its share of the bonds, so a formally empty shell has one too.", "Energies are from the Fermi level, and states are counted down to −12 eV. A shell may have gaps between its marks, so its centre is a mean and needn't be a level. Weight in a distant band can pull a mark far out, and the centre too.", "Densities of states are of both spins, and are converged to about 5%, except beside narrow peaks and in dips. Those at the Fermi level are averaged over about 0.1 eV, so beside a steep edge they take in its tail.", "The empty d shell of Ca is projected on for the shares, and not for the counts.", "The d shell of Ca is wide enough to take in part of the neighbours' states, so its weight at the Fermi level can be too high."], "caution": "Some of these results are doubtful; see the notes after them.", "values": {"filled_shells": {"Ni 3d": {"electrons_per_atom": 9.2, "centre_eV": -1.34, "lower_mark_eV": -1.9, "upper_mark_eV": -0.9}}, "states_at_the_fermi_level_per_eV_per_atom": 0.57, "mean_states_per_eV_per_atom_in_ranges_from_the_fermi_level": {"−1.5 to 0 eV": 1.57, "−0.3 to 0 eV": 0.58, "0 to 0.3 eV": 0.53, "0 to 1.5 eV": 0.56}, "shares_at_the_fermi_level_percent": {"Ca 3d": 25, "Ni 3d": 23, "the rest": 53}, "states_at_the_fermi_level_per_eV_per_atom_of_its_element": {"Ca 3d": 0.49, "Ni 3d": 0.45}}, "structure": {"cell": {"a": 10.425, "b": 4.165, "c": 7.586, "beta": 114.38}, "sites": [["Ca", "4i", 0.355, 0, 0.2105], ["Mg", "2a", 0, 0, 0], ["Mg", "4i", 0.1411, 0, 0.4366], ["Ni", "4i", 0.3647, 0, 0.7984]], "relaxed_in": "r²SCAN", "starting_structure": "a calculated one from the Alexandria database"}, "ground_state": {"method": "r²SCAN", "program": "our DFT code", "energy_above_hull_meV_per_atom": 55, "magnetic_order": "none"}, "notes_on_the_results": {"notes": ["Within 1.5 eV of the Fermi level the density of states, per eV and atom and averaged over about 0.1 eV, is highest (4.16) at −1.25 eV. It stays above half of that from −1.58 to −1.02 eV, which reaches beyond those 1.5 eV. Within 1.5 eV of the Fermi level it is lowest (0.45) at +0.60 eV.", "The rest of the states lies in shells that aren't named, such as most elements' outer s, or in no orbital, as between the atoms. At the Fermi level it is so large that the named shells are a poor description. Most metals' empty p shells aren't projected on, so their neighbours' counts and shares take in part of that weight."]}, "run_times": {"this_property": ["Our DFT code, r²SCAN single point with density of states, 2 runs (7 atoms, 10×10×10 k-mesh, 18×18×18 k-mesh for the density of states): 54 s each on 16 vCPUs (AMD EPYC).", "Of these, the runs added for the analysis of the shells (methods run: r²SCAN) used 14 vCPU-minutes.", "Of these, the runs added for the analysis of the Fermi level (methods run: r²SCAN) used 14 vCPU-minutes.", "A calculation may also rest on runs that weren't added for it."]}}